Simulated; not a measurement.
{"title": "A matched pair for the selective deposition of Ru: Ru(cymene)(chd), with no inhibitor, on Ru(0001) and on HfO₂", "precursor": "Ru(cymene)(chd) [(1,3-cyclohexadiene)(p-cymene)ruthenium]", "co-reactant": "H₂ [hydrogen]", "series": ["Selective deposition: each precursor, with no inhibitor, on two surfaces. The first is bare Ru(0001), and the second is amorphous HfO₂ with 6.7 OH per nm²", "Selective deposition: Ru(cymene)(chd) [(1,3-cyclohexadiene)(p-cymene)ruthenium], with no inhibitor, on two surfaces. The first is bare Ru(0001), and the second is each member in turn"], "method": "Plane-wave PAW DFT, on periodic slabs. Learned potentials quenched any glass and proposed the poses and paths, and r²SCAN+rVV10 refined the lowest, so it gives the structures, bond lengths and charges. The other functionals' energies are single points on those structures, with hybrids only where the slab has a gap. A lower pose or path may exist, and only a few sorts of first reaction were searched.", "known_errors": "Such calculations failed our test of whether they predict a measured selectivity. A kinetic rule, which we fixed beforehand, turned their energies into a call of growth on one surface, on the other, or with no selectivity. It was right for 22 of 50 published cases (44%), where always saying “no selectivity” is right for 25. Of the 25 selective cases it got 6 and had 3 backwards, and it called 9 of the other 25 selective. Where all the functionals agreed it was right for 19 of 38. On 24 further cases it got 11, as does that same guess. This tests the slabs, the energies and that rule together, and says nothing of any one energy's accuracy. The simpler comparisons of rates that are given here weren't tested themselves, and neither they nor the methods' agreement should be read as a forecast of whether or where a film grows. Each surface is one small, ideal patch, which is taken to stay as it is. A rate is that of the most reactive site that was found, however scarce, so a face with few such sites can seem as reactive as one with many. Steps, grain boundaries, dirt, later reactions, the precursor's decomposition in the gas and the growth of nuclei are left out, so a ratio of first steps' rates isn't a film's selectivity. This method's transition states missed our check against measurements: r²SCAN+rVV10 put 18 of 19, mostly of small molecules on silicon and metals, lower against the gas than experiments do, and was off by 0.38 eV on average (76% of their mean size, or 3.7 decades in a rate at 250 °C), and rev-vdW-DF2 by 0.30 eV (59%). A second check judged r²SCAN+rVV10's mean errors by pass marks that we fixed beforehand. Its measurements are mostly of small molecules, and its desorptions mostly of weakly bound ones, near 200 K. The 55 free-energy barriers to desorption from metals were 22% off, mostly too high, which passes, but is no better than guessing one value for all (rev-vdW-DF2 was 30% off, mostly too low, and misses). Without Au and Ag r²SCAN+rVV10's error is 32%, which would miss. The 31 on bare oxides and graphite were 18% off, which passes (rev-vdW-DF2 was 29% off, and misses). The 20 prefactors of desorption were 1.5 decades off, mostly too high, which only just passes, but is no better than guessing one value for all. The 16 free-energy barriers to a first reaction on metals were 26% off, mostly too low, which misses (rev-vdW-DF2 was 26% off, mostly too low, and misses). The 14 free-energy barriers to a layer's decomposition on metals were 51% off, mostly too high, which misses, and is no better than guessing one value for all (rev-vdW-DF2 was 50% off, and misses). The worst was four times too high, in a perfect layer that left its fragments no free site, and 3 more layers gave no value. The 10 chances that a precursor reacts at a collision were 4.2 decades off, too high in 8, which misses, and is no better than guessing one value for all (rev-vdW-DF2 was 4.0 decades off, too high in 8, and misses). About half of those references are our estimates from the dose that saturates a face, whereas the calculation is for its best site. The 12 chances that H₂ or CH₄ reacts at a collision with a metal were 1.6 decades off, too high in 12, which passes (rev-vdW-DF2 was 1.0 decades off, too high in 10, and passes). The 43 full layers' densities were 27% off, which misses. On metals the outcome was right for 42 of 43 molecules that react on heating, and 18 of 27 that leave whole, which misses. Another 5 of its slowest cases hadn't ended. No rate was checked for a precursor of Mo, Ru or Hf, on a native oxide, or for any precursor on a layer.", "definitions": "Energies are electronic ones, in eV, with no zero-point term. A binding energy, a top and a reaction energy count from the surface and the molecule apart, and are negative where they lie lower. A reaction's top is its highest saddle, or what stands in for one, and its products may lie higher still. Its barrier is that top above the whole molecule's bound state, as it's given. No barrier was searched between that state and the gas or a path's start, so the desorption barrier is taken as the binding's size. A reaction's values are those of the site where its path was followed, and its product may lie lower at another. A table of the fastest reaction's rates takes each method's own fastest at each temperature. A star marks what is bound to the surface, and ·H a molecule or ligand that has taken up a hydrogen.", "rates": {"about": "Rates are by transition-state theory, from each named method's energies on r²SCAN+rVV10's structures, with a value for each temperature. The spread is the range of the methods' logarithms. rev-vdW-DF2 and optB88-vdW are close kin, so their agreement shows little. Gases are ideal, with their translation, rigid rotation, symmetry number and spin. Calculated vibrations are r²SCAN+rVV10's harmonic ones, of the whole molecule and of the surface's light atoms that it engages. A small imaginary one counts as real, and any under 50 cm⁻¹ is raised to that. Estimated vibrations come from a rule of ours, which turns a gas's rigid motions into soft vibrations and is fitted to calculated ones, so their prefactors are only typical ones. On 919 calculated states, most of them outside that fit, it misses the free energy's thermal part by 12% on average (about 13-fold in a rate at 280 °C), and by far more with bulky ligands, so it's shifted to match a like calculated state where there is one. Where H₂ meets a precursor's fragment, the estimate for a top or an added product is instead the median of the like calculated ones, which misses those by 7% on average. Every site is taken to cover 0.2 nm², to match the calculated one, to ignore its neighbours and to trap each molecule that strikes it while it's empty. Desorption follows from that by detailed balance. “At once” marks a constant over kT/h, about 10¹³ s⁻¹, where this theory fails and no spread is given. A reaction's rate is how fast an unreacted site is converted for good, if that were its only reaction. A product can fall back until its by-product leaves, or until a further step uses it up, which is assumed to take a second. Only the time that a site spends unreacted is counted, so a rate can exceed that step's. An H atom that splits off an arriving molecule on a metal is assumed not to return. The rate includes the wait for a molecule, so it can't exceed the collisions, and methods that all reach that limit may still differ on the barrier. Tunnelling, other conformers and a weakly bound molecule's free gliding are left out, so the spread isn't the whole error. These are single steps on an ideal face, and not rates of growth.", "celsius": [150, 250, 350], "pressures_Pa": {"precursor": 10, "co-reactant": 100}}, "surfaces": {"Ru(0001)": {"is": "bare Ru(0001)", "work_function_eV": {"r²SCAN+rVV10": 5.15}}, "HfO₂": {"is": "amorphous HfO₂ with 6.7 OH per nm²", "note": "This is one patch of 1.2 nm² of one glass, whose sites differ from each other and from other patches'.", "slab's_band_edges_from_the_vacuum_eV": {"r²SCAN+rVV10": {"highest_filled": -5.69, "lowest_empty": -1.4}, "HSE06-D3(BJ)": {"highest_filled": -6.39, "lowest_empty": -1.07}}}}, "precursor_on_the_clean_surfaces": {"HfO₂": {"cell": "1.19 nm², 105 atoms before the gas, 1×1 k-points and 540 eV", "whole_molecule": {"held_by": "no bond or hydrogen bond, going by distances", "shortest_distances_Å": {"its H to the face's Hf": 2.87}, "bader_charge_of_the_bound_molecule_e": 0.0, "binding_energy_eV": {"r²SCAN+rVV10": -1.44, "rev-vdW-DF2": -1.16, "optB88-vdW": -1.6, "HSE06-D3(BJ)": -1.77, "ωB97M-V": -1.61, "spread": "0.61 eV (42%)"}, "vibrations": "calculated", "desorption": {"log10_prefactor_per_second_at_250_C": 18.6, "log10_rate_constant_per_second": {"r²SCAN+rVV10": [2.6, 5.7, 7.7], "rev-vdW-DF2": [6.0, 8.4, 10.0], "optB88-vdW": [0.7, 4.2, 6.5], "HSE06-D3(BJ)": [-1.2, 2.6, 5.1], "ωB97M-V": [0.6, 4.0, 6.4], "spread": [7.2, 5.8, 4.9]}}}, "fastest_reaction_by_r²SCAN+rVV10_at_250_C": {"equation": "O–H* + Ru(cymene)(chd) → O–Ru(cymene)(chd·H)*", "doubts": ["Some of these results are doubtful; see the notes after them."], "sort": "addition of the face's O–H to its chd ligand and its Ru", "lengths_at_its_top_Å": {"O–H, parting": 1.45, "H–C, forming": 1.38, "Ru–O, forming": 3.22}, "bader_charge_of_the_gas's_atoms_at_its_end_e": 0.67, "vibrations": "calculated", "log10_prefactor_per_second_at_250_C": 11.9, "notes_on_the_results": {"doubts": ["By r²SCAN+rVV10 at 250 °C its product mostly falls back, so its rate rests on the assumed further step, and would be higher if that is quicker."]}}, "other_reactions": [{"equation": "O–H* + Ru(cymene)(chd) → O–Ru(chd)(cymene·H)*", "notes_on_the_results": {"doubts": ["At 250 °C its product mostly falls back."]}}, {"equation": "Ru(cymene)(chd) → Ru(cymene)* + chd", "doubts": ["Some of these results are doubtful; see the notes after them."], "r²SCAN+rVV10": {"reaction_energy_with_the_by_product_in_the_gas_eV": 2.0, "the_same_with_the_product_settled_to_a_lower_form_which_the_rates_do_not_use_eV": 1.54}, "notes_on_the_results": {"doubts": ["On its path the molecule comes near its periodic image, so the values include that contact."]}}]}}, "co_reactant_on_the_clean_surface": {"Ru(0001)": {"cell": "1.01 nm², 64 atoms before the gas, 3×3 k-points and 510 eV", "doubts": ["Some of these results are doubtful; see the notes after them."], "whole_molecule": {"held_by": "2 bonds between its H and the face's Ru", "shortest_distances_Å": {"its H to the face's Ru": 1.7}, "its_most_stretched_bond": "H–H, by 28%", "bader_charge_of_the_bound_molecule_e": -0.07, "binding_energy_eV": {"r²SCAN+rVV10": -0.68, "rev-vdW-DF2": -0.51, "optB88-vdW": -0.43, "spread": "0.25 eV (37%)"}, "vibrations": "calculated", "desorption": {"log10_prefactor_per_second_at_250_C": 14.7, "log10_rate_constant_per_second": {"r²SCAN+rVV10": [7.1, 8.5, 9.5], "rev-vdW-DF2": [9.1, 10.2, 10.9], "optB88-vdW": [10.1, 11.0, 11.6], "spread": [3.0, 2.5, 2.1]}}}, "fastest_reaction_by_r²SCAN+rVV10_at_250_C": {"equation": "H₂ → H* + H*", "doubts": ["Some of these results are doubtful; see the notes after them."], "sort": "scission of its H–H bond", "lengths_at_its_top_Å": {"H–H, parting": 1.17}, "bader_charge_of_the_gas's_atoms_at_its_end_e": -0.56, "barrier_eV": {"r²SCAN+rVV10": 0.02, "rev-vdW-DF2": 0.03, "optB88-vdW": 0.04, "spread": "0.02 eV"}, "top_eV": {"r²SCAN+rVV10": -0.66, "rev-vdW-DF2": -0.48, "optB88-vdW": -0.38, "spread": "0.28 eV (42%)"}, "reaction_energy_eV": {"r²SCAN+rVV10": -1.38, "rev-vdW-DF2": -1.17, "optB88-vdW": -1.04, "spread": "0.34 eV (25%)"}, "vibrations": "calculated", "notes_on_the_results": {"doubts": ["By r²SCAN+rVV10 at 250 °C its H could return within a second, so its rate holds only if that H is carried off."]}}, "log10_rate_of_the_fastest_reaction_per_site_per_second": {"r²SCAN+rVV10": [6.3, 6.2, 6.2], "rev-vdW-DF2": [6.3, 6.2, 6.2], "optB88-vdW": [6.3, 6.2, 6.2], "spread": [0.0, 0.0, 0.0]}, "notes_on_the_results": {"doubts": ["The bound molecule has a bond far longer than in the gas (H–H, by 28%), so it's only loosely called whole."]}}}, "co_reactant_on_what_the_precursor_leaves_at_250_C": {"HfO₂": {"the_fragment": "It's the product of O–H* + Ru(cymene)(chd) → O–Ru(cymene)(chd·H)*. The fragment is taken as given. By r²SCAN+rVV10 at 250 °C and 10 Pa it forms at 10^0.6 s⁻¹ for each site, and falls back at 10^7.5 s⁻¹. ·H₂ marks a ligand that has taken up two hydrogens. An atom that is called the face's may be the fragment's.", "cell": "1.19 nm², 144 atoms before the gas, 1×1 k-points and 540 eV", "whole_molecule": {"held_by": "no bond or hydrogen bond, going by distances", "shortest_distances_Å": {"its H to the face's O": 2.44}, "bader_charge_of_the_bound_molecule_e": -0.01, "binding_energy_eV": {"r²SCAN+rVV10": -0.13, "rev-vdW-DF2": -0.11, "optB88-vdW": -0.15, "HSE06-D3(BJ)": -0.15, "ωB97M-V": -0.16, "spread": "0.05 eV (38%)"}, "vibrations": "calculated", "desorption": {"log10_rate_constant_per_second": {"r²SCAN+rVV10": ["at once", "at once", "at once"], "rev-vdW-DF2": ["at once", "at once", "at once"], "optB88-vdW": [12.8, 12.9, 13.0], "HSE06-D3(BJ)": [12.8, 12.9, 13.0], "ωB97M-V": [12.7, 12.9, 12.9]}}}, "fastest_reaction_by_r²SCAN+rVV10_at_250_C": {"equation": "Ru(cymene)(chd·H)* + H₂ → RuH(cymene)(chd·H)* + H*, with that H on an atom that held the fragment, and then RuC₁₆H₂₄ leaves to the gas", "doubts": ["Some of these results are doubtful; see the notes after them."], "sort": "scission of its H–H bond across the fragment's bond to the face", "lengths_at_its_top_Å": {"H–H, parting": 0.76, "H–O, forming": 4.67, "Ru–H, forming": 2.39}, "barrier_eV": {"r²SCAN+rVV10": 1.08, "rev-vdW-DF2": 1.04, "optB88-vdW": 1.06, "HSE06-D3(BJ)": 0.99, "ωB97M-V": 1.02, "spread": "0.09 eV (8%)"}, "top_eV": {"r²SCAN+rVV10": 0.95, "rev-vdW-DF2": 0.93, "optB88-vdW": 0.91, "HSE06-D3(BJ)": 0.84, "ωB97M-V": 0.86, "spread": "0.11 eV (12%)"}, "reaction_energy_with_the_by_product_in_the_gas_eV": {"r²SCAN+rVV10": 0.82, "rev-vdW-DF2": 0.6, "optB88-vdW": 1.06, "HSE06-D3(BJ)": 0.82, "ωB97M-V": 0.86, "spread": "0.46 eV (56%)"}, "desorption_barrier_of_the_by_product_eV": {"r²SCAN+rVV10": 1.41, "rev-vdW-DF2": 1.15, "optB88-vdW": 1.5, "HSE06-D3(BJ)": 1.62, "ωB97M-V": 1.51, "spread": "0.47 eV (33%)"}, "vibrations": "calculated", "log10_prefactor_per_second_at_250_C": 11.9, "notes_on_the_results": {"doubts": ["An approximate top stands in for its transition state, so its rate is rough.", "Its saddle is DFT's version of a proposed path's top, and wasn't joined to the reactants and the product, so a higher one may lie on the way.", "Its by-product was taken away and the rest relaxed. A short scan of any bond that held it met nothing harder than the reaction itself, but no saddle was searched for, so the rate is an upper limit."]}}, "log10_rate_of_the_fastest_reaction_per_site_per_second": {"r²SCAN+rVV10": [-7.6, -5.3, -3.8], "rev-vdW-DF2": [-7.4, -5.2, -3.6], "optB88-vdW": [-7.2, -5.0, -3.5], "HSE06-D3(BJ)": [-6.3, -4.3, -2.9], "ωB97M-V": [-6.6, -4.5, -3.1], "spread": [1.3, 1.0, 0.9]}, "other_reactions": [{"equation": "Ru(cymene)(chd·H)* + H₂ → RuH(cymene)* + chd·H₂", "doubts": ["Some of these results are doubtful; see the notes after them."], "r²SCAN+rVV10": {"top_eV": 1.11, "reaction_energy_with_the_by_product_in_the_gas_eV": 0.05}, "notes_on_the_results": {"doubts": ["Its top has no imaginary vibration among the atoms that were moved, so it's very flat, or needs more of the face to move."]}}, {"equation": "Ru(cymene)(chd·H)* + H₂ → Ru(chd·H)(H₂)* + cymene, with the co-reactant's H–H bond parted", "doubts": ["Some of these results are doubtful; see the notes after them."], "r²SCAN+rVV10": {"top_eV": 1.29, "reaction_energy_with_the_by_product_in_the_gas_eV": 0.36}, "notes_on_the_results": {"doubts": ["Another proposed path, which might be lower, came to nothing in DFT.", "Its saddle is very loose, or another motion's.", "On its path the molecule comes near its periodic image, so the values include that contact."]}}]}}, "comparison": {"about": "These are calculated steps on ideal slabs, and no forecast of whether or where a film grows, even where the methods agree. A rule that we built on such steps called 22 of 50 published cases of selective deposition rightly (44%), where always saying “no selectivity” gets 25. What follows comes from the same states as the rates above. The precursor's uptake is how often an empty site gains it for at least a second. Where the bound molecule stays that long, every collision is assumed to count, less any that a calculated saddle before that state turns back. Otherwise it's the collisions times the chance of its likeliest reaction that leaves its central atom there. It has a range where a product can fall back or carry that atom off, or where the whole molecule, if it ignored its neighbours, would fill most sites but leaves within a second, as the further step that uses that state up takes a second or no time. Where r²SCAN+rVV10 has a by-product leave within that second, its calculated exit is the further step, and gives no range.", "log10_of_the_precursor's_uptake_on_Ru(0001)_over_that_on_HfO₂": {"r²SCAN+rVV10": ["0.0 to 8.8", "3.5 to 11.0", "4.0 to 12.5"], "rev-vdW-DF2": ["5.8 to 12.7", "6.0 to 14.2", "6.1 to 15.1"], "optB88-vdW": ["0.0 to 7.2", "2.1 to 9.7", "2.8 to 11.4"], "spread": [5.8, 4.5, 3.7]}, "at_250_C": "By r²SCAN+rVV10, on Ru(0001) the precursor binds by 3.4 eV and stays, and is assumed to be taken up at every collision, which is an upper limit, as any barrier on its way in is left out. On Ru(0001) its bound state already has a bond far longer than in the gas, and so is partly reacted. On HfO₂ the precursor is taken up by reacting (O–H* + Ru(cymene)(chd) → O–Ru(cymene)(chd·H)*), at about 10^-7 s⁻¹, or at about 10^1 s⁻¹ if that product, which can fall back, is used up at once. On HfO₂ that reaction may have an easier way than the one that is given, so the rate may be too low. Its calculated uptake is at least tenfold faster on Ru(0001) by all 3 methods."}}